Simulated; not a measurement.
{"formula": "In3V2F9", "space_group": "R-3c", "property": "electric field gradients and quadrupole couplings", "method": {"name": "r²SCAN+U (U = 1 eV on V)", "program": "dft", "known_error": "In our tests on 74 crystals, none a known magnet or with a U, 83 quadrupole couplings lay typically 10% from the measured ones, but small ones can be far off, and in four salts with nearly degenerate d orbitals Fe's Mössbauer splittings were mostly 1.6 to 3 times too large."}, "notes": ["The gradients are for atoms at rest. Vzz is the tensor's principal value of largest size. A coupling is the size of eQVzz/h, for the isotope's tabulated quadrupole moment Q (Stone, IAEA, INDC(NDS)-0833, 2021). A site's number counts its element's sites in the structure's order.", "Spin–orbit coupling is left out, which can move the gradients at and beside In. In our tests it moved some heavy elements' by next to nothing, and Bi's in Bi₂Se₃ by over half.", "The gradients are those of the magnetic state, whose order, uneven filling of the orbitals or slight distortion can give a site a gradient or an asymmetry that the structure's symmetry forbids. Where it makes a site's atoms differ, the largest is given. An NQR line leaves out the hyperfine field of that order, which would split it.", "The remaining notes are on the crystal's structure and ground state.", "In our tests on five chlorides and bromides, the gap in r²SCAN with a U was up to 1.5 eV too narrow. We have tested no fluoride, whose gap may be several eV too narrow.", "r²SCAN+U can choose the wrong magnetic order, or give one to a crystal that really has none."], "caution": "Some of these results are doubtful; see the notes after them.", "structure": {"cell": {"a": 10.607, "c": 14.456}, "sites": [["In", "18e", 0.3792, 0, 0.25], ["V", "12c", 0, 0, 0.1514], ["F", "18e", 0.864, 0, 0.25], ["F", "36f", 0.0137, 0.1623, 0.0876]], "relaxed_in": "r²SCAN+U (U = 1 eV on V)", "starting_structure": "a calculated one from the Alexandria database"}, "values": {"sites": {"In": {"Vzz_1e21_V_per_m2": -4.9, "asymmetry": 0.89, "Vzz_axis": "at right angles to c", "isotope": "115In", "quadrupole_coupling_size_MHz": 91.5, "highest_NQR_line_MHz": 14.2}, "V": {"Vzz_1e21_V_per_m2": 8.05, "asymmetry": 0.0, "isotope": "51V", "quadrupole_coupling_size_MHz": 10.1, "highest_NQR_line_MHz": 2.17}, "F1": {"Vzz_1e21_V_per_m2": -7.81, "asymmetry": 0.21}, "F2": {"Vzz_1e21_V_per_m2": 5.78, "asymmetry": 0.35}}}, "ground_state": {"method": "r²SCAN+U", "program": "dft", "energy_above_hull_meV_per_atom": 103, "magnetic_order": "antiferromagnetic"}, "notes_on_the_results": {"notes": ["By Löwdin's projections, In's p orbital along the axis of Vzz holds 0.23 electrons, and the two across it 0.17 each on average. These counts move charge from anions to cations, so they compare only between sites with like neighbours, and to about 0.03 electron. In our tests an imbalance of under 0.2 electron followed the gradient poorly.", "Where the asymmetry is near 1, Vzz's sign and axis say little.", "The remaining notes are on the crystal's structure and ground state.", "The electrons with a U may settle in several states, and this is the lowest that a search found in this cell."]}, "run_times": {"this_property": ["r²SCAN+U single point with electric field gradients (28 atoms, 108 k-points, spin-polarised): 35 s on 16 vCPUs (AMD EPYC).", "r²SCAN+U single point (28 atoms, 108 k-points, spin-polarised): 40 s on 16 vCPUs (AMD EPYC).", "Together these used 20 vCPU-minutes."]}}